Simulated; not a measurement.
{"series": "XPS shifts: perfect cells of amorphous In–Ga–Zn oxide (In:Ga:Zn = 1:3:2)", "what_changes": "the cell, or the atom", "about": "These values are gathered from the members' own records, and the series may have further members that aren't given here. A pair of members is compared in the methods that have both. The methods disagree on it if two put it in opposite orders, each by more than any stated margin, and it's otherwise too close to tell if one is within that margin. Signs are counted likewise. A percentage is null where the mean size is within the margin. Agreement between methods doesn't show that they're right.", "quantities": [{"quantity": "the binding energy of O 1s less In 3d's, less the same in crystalline In₂O₃, in eV", "methods_and_checks": ["Plane-wave PAW DFT in VASP 6.6.1, with the potentials In_d, Ga_d_GW, Zn, O and H, at 450 eV, in a periodic amorphous cell of about 72 metal atoms, made self-consistent at the one k-point (¼, ¼, ¼). Each run begins with a rough one in PBEsol, which in a charged cell gives a BRMIX warning, as it starts from neutral atoms. Every run is a single point at a structure that r²SCAN relaxed in our DFT code, in a cell that a learned potential had quenched. r²SCAN and LAK are meta-GGAs, and HSE06 is a screened hybrid. A shift is a core electron's binding energy, as XPS sees it, less its element's mean in the perfect cell. An initial-state shift has no hole, and is that of the depth of r²SCAN's 1s level, for the metals too. A shift with the hole comes from the cost in total energy of taking an electron from one atom's O 1s, In 3d, Ga 2p or Zn 2p shell and out of the cell, while the valence electrons relax, without spin, and the atoms and the other core electrons are held. That cost less the 1s level's depth is set against its mean over eight O, or two atoms of that metal, drawn at random from the perfect cell, and the difference is added to the initial-state shift. So a cell's drawn atoms of one element have the same mean shift in every method, and the methods' agreement on the metals is partly by construction. The crystals were relaxed in r²SCAN in VASP, and then run likewise. In, Ga and Zn count as bonded to O within 2.65, 2.35 and 2.5 Å, and to H within 2.45, 2.2 and 2.25, and H to O within 1.3. An initial-state shift can have the wrong sign beside a defect: in our first 450 or so defects, r²SCAN's hole added 0.4 to 1.0 eV at a hydroxyl, and took 0.3 to 1.0 eV from a metal with trapped electrons, 0.2 ± 0.1 from a hydride's metal and 0.1 ± 0.2 from an O beside a vacancy. Beside a charged defect that was alone, with no free carriers, the shifts would be roughly 0.2 eV higher for each positive charge and lower for each negative one, which can be 100% of them, and that isn't added. The few drawn atoms leave the zero of the shifts with a hole unsure by about 0.04 eV, or 8% of a shift of 0.5 eV. In five defects' cells, a cutoff of 600 eV or four k-points moved r²SCAN's shifts by at most 0.01 eV, or 2% of their mean size. Between gases, such shifts were within about 5% of those of PySCF with all electrons, though each metal had only two or three gases. No larger cell was tried, and no second code has repeated a film. Against hydroxyls' measured O 1s shifts in eight crystalline hydroxides and oxyhydroxides, r²SCAN's were 14% (0.16 eV) off on average, mostly too small, which passes our bar of 25%. LAK's and HSE06's were 12% off. In amorphous InGaZnO₄, ZnGa₂O₄ and ZnAl₂O₄, seven separations of O 1s from a metal's line, less the same in that metal's own oxide, were 92% (0.23 eV) off in r²SCAN, which misses that bar, though the sources themselves scatter by 0.1 to 0.3 eV. The shifts of metal–metal bonds in GaSe and InSe had the right sign and were 33% too small, but are too few for a test. No shift at a vacancy or a hydride was checked."], "members": [{"member": "cell 1", "r²SCAN": 0.17, "LAK": 0.2, "HSE06": 0.12}, {"member": "cell 2", "r²SCAN": 0.26, "LAK": 0.27, "HSE06": 0.27}, {"member": "cell 3", "r²SCAN": 0.05, "LAK": 0.04, "HSE06": 0.04}, {"member": "cell 4", "r²SCAN": 0.42, "LAK": 0.44, "HSE06": 0.41}, {"member": "cell 5", "r²SCAN": 0.26, "LAK": 0.25, "HSE06": 0.22}, {"member": "cell 6", "r²SCAN": 0.36, "LAK": 0.36, "HSE06": 0.31}, {"member": "cell 7", "r²SCAN": 0.24, "LAK": 0.27, "HSE06": 0.21}, {"member": "cell 8", "r²SCAN": 0.35, "LAK": 0.34, "HSE06": 0.28}], "agreement": {"margin": 0.05, "all methods": {"on_each_member's_sign": {"agree": 7, "disagree": 0, "too_close_to_tell": 1}, "on_each_pair's_order": {"agree": 21, "disagree": 0, "too_close_to_tell": 7}}, "LAK against r²SCAN": {"on_each_member's_sign": {"agree": 7, "disagree": 0, "too_close_to_tell": 1}, "on_each_pair's_order": {"agree": 23, "disagree": 0, "too_close_to_tell": 5}, "mean_difference": 0.0075, "mean_absolute_difference_as_percent_of_the_mean_size": 5.7, "mean_absolute_difference_in_changes_between_members_as_percent_of_their_mean_size": 15.0}, "HSE06 against r²SCAN": {"on_each_member's_sign": {"agree": 7, "disagree": 0, "too_close_to_tell": 1}, "on_each_pair's_order": {"agree": 22, "disagree": 0, "too_close_to_tell": 6}, "mean_difference": -0.0312, "mean_absolute_difference_as_percent_of_the_mean_size": 12.8, "mean_absolute_difference_in_changes_between_members_as_percent_of_their_mean_size": 23.0}}}, {"quantity": "the binding energy of O 1s less Ga 2p's, less the same in crystalline β-Ga₂O₃, in eV", "methods_and_checks": ["Plane-wave PAW DFT in VASP 6.6.1, with the potentials In_d, Ga_d_GW, Zn, O and H, at 450 eV, in a periodic amorphous cell of about 72 metal atoms, made self-consistent at the one k-point (¼, ¼, ¼). Each run begins with a rough one in PBEsol, which in a charged cell gives a BRMIX warning, as it starts from neutral atoms. Every run is a single point at a structure that r²SCAN relaxed in our DFT code, in a cell that a learned potential had quenched. r²SCAN and LAK are meta-GGAs, and HSE06 is a screened hybrid. A shift is a core electron's binding energy, as XPS sees it, less its element's mean in the perfect cell. An initial-state shift has no hole, and is that of the depth of r²SCAN's 1s level, for the metals too. A shift with the hole comes from the cost in total energy of taking an electron from one atom's O 1s, In 3d, Ga 2p or Zn 2p shell and out of the cell, while the valence electrons relax, without spin, and the atoms and the other core electrons are held. That cost less the 1s level's depth is set against its mean over eight O, or two atoms of that metal, drawn at random from the perfect cell, and the difference is added to the initial-state shift. So a cell's drawn atoms of one element have the same mean shift in every method, and the methods' agreement on the metals is partly by construction. The crystals were relaxed in r²SCAN in VASP, and then run likewise. In, Ga and Zn count as bonded to O within 2.65, 2.35 and 2.5 Å, and to H within 2.45, 2.2 and 2.25, and H to O within 1.3. An initial-state shift can have the wrong sign beside a defect: in our first 450 or so defects, r²SCAN's hole added 0.4 to 1.0 eV at a hydroxyl, and took 0.3 to 1.0 eV from a metal with trapped electrons, 0.2 ± 0.1 from a hydride's metal and 0.1 ± 0.2 from an O beside a vacancy. Beside a charged defect that was alone, with no free carriers, the shifts would be roughly 0.2 eV higher for each positive charge and lower for each negative one, which can be 100% of them, and that isn't added. The few drawn atoms leave the zero of the shifts with a hole unsure by about 0.04 eV, or 8% of a shift of 0.5 eV. In five defects' cells, a cutoff of 600 eV or four k-points moved r²SCAN's shifts by at most 0.01 eV, or 2% of their mean size. Between gases, such shifts were within about 5% of those of PySCF with all electrons, though each metal had only two or three gases. No larger cell was tried, and no second code has repeated a film. Against hydroxyls' measured O 1s shifts in eight crystalline hydroxides and oxyhydroxides, r²SCAN's were 14% (0.16 eV) off on average, mostly too small, which passes our bar of 25%. LAK's and HSE06's were 12% off. In amorphous InGaZnO₄, ZnGa₂O₄ and ZnAl₂O₄, seven separations of O 1s from a metal's line, less the same in that metal's own oxide, were 92% (0.23 eV) off in r²SCAN, which misses that bar, though the sources themselves scatter by 0.1 to 0.3 eV. The shifts of metal–metal bonds in GaSe and InSe had the right sign and were 33% too small, but are too few for a test. No shift at a vacancy or a hydride was checked."], "members": [{"member": "cell 1", "r²SCAN": -0.27, "LAK": -0.24, "HSE06": -0.29}, {"member": "cell 2", "r²SCAN": -0.17, "LAK": -0.17, "HSE06": -0.18}, {"member": "cell 3", "r²SCAN": -0.27, "LAK": -0.27, "HSE06": -0.28}, {"member": "cell 4", "r²SCAN": -0.1, "LAK": -0.06, "HSE06": -0.07}, {"member": "cell 5", "r²SCAN": -0.21, "LAK": -0.18, "HSE06": -0.24}, {"member": "cell 6", "r²SCAN": -0.14, "LAK": -0.11, "HSE06": -0.12}, {"member": "cell 7", "r²SCAN": -0.15, "LAK": -0.11, "HSE06": -0.15}, {"member": "cell 8", "r²SCAN": -0.09, "LAK": -0.09, "HSE06": -0.09}], "agreement": {"margin": 0.05, "all methods": {"on_each_member's_sign": {"agree": 8, "disagree": 0}, "on_each_pair's_order": {"agree": 16, "disagree": 0, "too_close_to_tell": 12}}, "LAK against r²SCAN": {"on_each_member's_sign": {"agree": 8, "disagree": 0}, "on_each_pair's_order": {"agree": 18, "disagree": 0, "too_close_to_tell": 10}, "mean_difference": 0.0213, "mean_absolute_difference_as_percent_of_the_mean_size": 12.1, "mean_absolute_difference_in_changes_between_members_as_percent_of_their_mean_size": 24.4}, "HSE06 against r²SCAN": {"on_each_member's_sign": {"agree": 8, "disagree": 0}, "on_each_pair's_order": {"agree": 17, "disagree": 0, "too_close_to_tell": 11}, "mean_difference": -0.0025, "mean_absolute_difference_as_percent_of_the_mean_size": 8.6, "mean_absolute_difference_in_changes_between_members_as_percent_of_their_mean_size": 28.2}}}, {"quantity": "the binding energy of O 1s less Zn 2p's, less the same in crystalline ZnO, in eV", "methods_and_checks": ["Plane-wave PAW DFT in VASP 6.6.1, with the potentials In_d, Ga_d_GW, Zn, O and H, at 450 eV, in a periodic amorphous cell of about 72 metal atoms, made self-consistent at the one k-point (¼, ¼, ¼). Each run begins with a rough one in PBEsol, which in a charged cell gives a BRMIX warning, as it starts from neutral atoms. Every run is a single point at a structure that r²SCAN relaxed in our DFT code, in a cell that a learned potential had quenched. r²SCAN and LAK are meta-GGAs, and HSE06 is a screened hybrid. A shift is a core electron's binding energy, as XPS sees it, less its element's mean in the perfect cell. An initial-state shift has no hole, and is that of the depth of r²SCAN's 1s level, for the metals too. A shift with the hole comes from the cost in total energy of taking an electron from one atom's O 1s, In 3d, Ga 2p or Zn 2p shell and out of the cell, while the valence electrons relax, without spin, and the atoms and the other core electrons are held. That cost less the 1s level's depth is set against its mean over eight O, or two atoms of that metal, drawn at random from the perfect cell, and the difference is added to the initial-state shift. So a cell's drawn atoms of one element have the same mean shift in every method, and the methods' agreement on the metals is partly by construction. The crystals were relaxed in r²SCAN in VASP, and then run likewise. In, Ga and Zn count as bonded to O within 2.65, 2.35 and 2.5 Å, and to H within 2.45, 2.2 and 2.25, and H to O within 1.3. An initial-state shift can have the wrong sign beside a defect: in our first 450 or so defects, r²SCAN's hole added 0.4 to 1.0 eV at a hydroxyl, and took 0.3 to 1.0 eV from a metal with trapped electrons, 0.2 ± 0.1 from a hydride's metal and 0.1 ± 0.2 from an O beside a vacancy. Beside a charged defect that was alone, with no free carriers, the shifts would be roughly 0.2 eV higher for each positive charge and lower for each negative one, which can be 100% of them, and that isn't added. The few drawn atoms leave the zero of the shifts with a hole unsure by about 0.04 eV, or 8% of a shift of 0.5 eV. In five defects' cells, a cutoff of 600 eV or four k-points moved r²SCAN's shifts by at most 0.01 eV, or 2% of their mean size. Between gases, such shifts were within about 5% of those of PySCF with all electrons, though each metal had only two or three gases. No larger cell was tried, and no second code has repeated a film. Against hydroxyls' measured O 1s shifts in eight crystalline hydroxides and oxyhydroxides, r²SCAN's were 14% (0.16 eV) off on average, mostly too small, which passes our bar of 25%. LAK's and HSE06's were 12% off. In amorphous InGaZnO₄, ZnGa₂O₄ and ZnAl₂O₄, seven separations of O 1s from a metal's line, less the same in that metal's own oxide, were 92% (0.23 eV) off in r²SCAN, which misses that bar, though the sources themselves scatter by 0.1 to 0.3 eV. The shifts of metal–metal bonds in GaSe and InSe had the right sign and were 33% too small, but are too few for a test. No shift at a vacancy or a hydride was checked."], "members": [{"member": "cell 1", "r²SCAN": -0.22, "LAK": -0.19, "HSE06": -0.19}, {"member": "cell 2", "r²SCAN": -0.31, "LAK": -0.32, "HSE06": -0.25}, {"member": "cell 3", "r²SCAN": -0.33, "LAK": -0.32, "HSE06": -0.31}, {"member": "cell 4", "r²SCAN": -0.14, "LAK": -0.13, "HSE06": -0.09}, {"member": "cell 5", "r²SCAN": -0.27, "LAK": -0.3, "HSE06": -0.26}, {"member": "cell 6", "r²SCAN": -0.22, "LAK": -0.19, "HSE06": -0.2}, {"member": "cell 7", "r²SCAN": -0.17, "LAK": -0.11, "HSE06": -0.13}, {"member": "cell 8", "r²SCAN": -0.23, "LAK": -0.25, "HSE06": -0.23}], "agreement": {"margin": 0.05, "all methods": {"on_each_member's_sign": {"agree": 8, "disagree": 0}, "on_each_pair's_order": {"agree": 14, "disagree": 0, "too_close_to_tell": 14}}, "LAK against r²SCAN": {"on_each_member's_sign": {"agree": 8, "disagree": 0}, "on_each_pair's_order": {"agree": 16, "disagree": 0, "too_close_to_tell": 12}, "mean_difference": 0.01, "mean_absolute_difference_as_percent_of_the_mean_size": 10.6, "mean_absolute_difference_in_changes_between_members_as_percent_of_their_mean_size": 45.7}, "HSE06 against r²SCAN": {"on_each_member's_sign": {"agree": 8, "disagree": 0}, "on_each_pair's_order": {"agree": 14, "disagree": 0, "too_close_to_tell": 14}, "mean_difference": 0.0288, "mean_absolute_difference_as_percent_of_the_mean_size": 12.2, "mean_absolute_difference_in_changes_between_members_as_percent_of_their_mean_size": 31.5}}}, {"quantity": "the Ga 2p shift of an atom drawn at random, with the hole, in eV", "methods_and_checks": ["Plane-wave PAW DFT in VASP 6.6.1, with the potentials In_d, Ga_d_GW, Zn, O and H, at 450 eV, in a periodic amorphous cell of about 72 metal atoms, made self-consistent at the one k-point (¼, ¼, ¼). Each run begins with a rough one in PBEsol, which in a charged cell gives a BRMIX warning, as it starts from neutral atoms. Every run is a single point at a structure that r²SCAN relaxed in our DFT code, in a cell that a learned potential had quenched. r²SCAN and LAK are meta-GGAs, and HSE06 is a screened hybrid. A shift is a core electron's binding energy, as XPS sees it, less its element's mean in the perfect cell. An initial-state shift has no hole, and is that of the depth of r²SCAN's 1s level, for the metals too. A shift with the hole comes from the cost in total energy of taking an electron from one atom's O 1s, In 3d, Ga 2p or Zn 2p shell and out of the cell, while the valence electrons relax, without spin, and the atoms and the other core electrons are held. That cost less the 1s level's depth is set against its mean over eight O, or two atoms of that metal, drawn at random from the perfect cell, and the difference is added to the initial-state shift. So a cell's drawn atoms of one element have the same mean shift in every method, and the methods' agreement on the metals is partly by construction. The crystals were relaxed in r²SCAN in VASP, and then run likewise. In, Ga and Zn count as bonded to O within 2.65, 2.35 and 2.5 Å, and to H within 2.45, 2.2 and 2.25, and H to O within 1.3. An initial-state shift can have the wrong sign beside a defect: in our first 450 or so defects, r²SCAN's hole added 0.4 to 1.0 eV at a hydroxyl, and took 0.3 to 1.0 eV from a metal with trapped electrons, 0.2 ± 0.1 from a hydride's metal and 0.1 ± 0.2 from an O beside a vacancy. Beside a charged defect that was alone, with no free carriers, the shifts would be roughly 0.2 eV higher for each positive charge and lower for each negative one, which can be 100% of them, and that isn't added. The few drawn atoms leave the zero of the shifts with a hole unsure by about 0.04 eV, or 8% of a shift of 0.5 eV. In five defects' cells, a cutoff of 600 eV or four k-points moved r²SCAN's shifts by at most 0.01 eV, or 2% of their mean size. Between gases, such shifts were within about 5% of those of PySCF with all electrons, though each metal had only two or three gases. No larger cell was tried, and no second code has repeated a film. Against hydroxyls' measured O 1s shifts in eight crystalline hydroxides and oxyhydroxides, r²SCAN's were 14% (0.16 eV) off on average, mostly too small, which passes our bar of 25%. LAK's and HSE06's were 12% off. In amorphous InGaZnO₄, ZnGa₂O₄ and ZnAl₂O₄, seven separations of O 1s from a metal's line, less the same in that metal's own oxide, were 92% (0.23 eV) off in r²SCAN, which misses that bar, though the sources themselves scatter by 0.1 to 0.3 eV. The shifts of metal–metal bonds in GaSe and InSe had the right sign and were 33% too small, but are too few for a test. No shift at a vacancy or a hydride was checked."], "members": [{"member": "cell 1, Ga 35 (4 O)", "r²SCAN": 0.11, "LAK": 0.14, "HSE06": 0.12}, {"member": "cell 1, Ga 39 (4 O)", "r²SCAN": -0.18, "LAK": -0.21, "HSE06": -0.19}, {"member": "cell 2, Ga 12 (4 O)", "r²SCAN": 0.33, "LAK": 0.33, "HSE06": 0.34}, {"member": "cell 2, Ga 28 (4 O)", "r²SCAN": -0.14, "LAK": -0.14, "HSE06": -0.15}, {"member": "cell 3, Ga 37 (5 O)", "r²SCAN": 0.14, "LAK": 0.16, "HSE06": 0.15}, {"member": "cell 3, Ga 47 (4 O)", "r²SCAN": 0.13, "LAK": 0.11, "HSE06": 0.12}, {"member": "cell 4, Ga 30 (4 O)", "r²SCAN": -0.54, "LAK": -0.56, "HSE06": -0.56}, {"member": "cell 4, Ga 38 (4 O)", "r²SCAN": -0.04, "LAK": -0.02, "HSE06": -0.02}, {"member": "cell 5, Ga 41 (4 O)", "r²SCAN": -0.11, "LAK": -0.11, "HSE06": -0.12}, {"member": "cell 5, Ga 47 (4 O)", "r²SCAN": 0.06, "LAK": 0.06, "HSE06": 0.06}, {"member": "cell 6, Ga 38 (4 O)", "r²SCAN": -0.05, "LAK": -0.06, "HSE06": -0.04}, {"member": "cell 6, Ga 40 (5 O)", "r²SCAN": -0.32, "LAK": -0.31, "HSE06": -0.33}, {"member": "cell 7, Ga 22 (4 O)", "r²SCAN": 0.1, "LAK": 0.14, "HSE06": 0.1}, {"member": "cell 7, Ga 29 (4 O)", "r²SCAN": 0.08, "LAK": 0.05, "HSE06": 0.09}, {"member": "cell 8, Ga 38 (5 O)", "r²SCAN": -0.07, "LAK": -0.06, "HSE06": -0.07}, {"member": "cell 8, Ga 43 (4 O)", "r²SCAN": -0.28, "LAK": -0.29, "HSE06": -0.28}], "agreement": {"margin": 0.05, "all methods": {"on_each_member's_sign": {"agree": 13, "disagree": 0, "too_close_to_tell": 3}, "on_each_pair's_order": {"agree": 99, "disagree": 0, "too_close_to_tell": 21}}, "LAK against r²SCAN": {"on_each_member's_sign": {"agree": 13, "disagree": 0, "too_close_to_tell": 3}, "on_each_pair's_order": {"agree": 99, "disagree": 0, "too_close_to_tell": 21}, "mean_difference": 0.000625, "mean_absolute_difference_as_percent_of_the_mean_size": 9.3, "mean_absolute_difference_in_changes_between_members_as_percent_of_their_mean_size": 9.8}, "HSE06 against r²SCAN": {"on_each_member's_sign": {"agree": 14, "disagree": 0, "too_close_to_tell": 2}, "on_each_pair's_order": {"agree": 101, "disagree": 0, "too_close_to_tell": 19}, "mean_difference": 0.0, "mean_absolute_difference_as_percent_of_the_mean_size": 5.2, "mean_absolute_difference_in_changes_between_members_as_percent_of_their_mean_size": 5.1}}}, {"quantity": "the In 3d shift of an atom drawn at random, with the hole, in eV", "methods_and_checks": ["Plane-wave PAW DFT in VASP 6.6.1, with the potentials In_d, Ga_d_GW, Zn, O and H, at 450 eV, in a periodic amorphous cell of about 72 metal atoms, made self-consistent at the one k-point (¼, ¼, ¼). Each run begins with a rough one in PBEsol, which in a charged cell gives a BRMIX warning, as it starts from neutral atoms. Every run is a single point at a structure that r²SCAN relaxed in our DFT code, in a cell that a learned potential had quenched. r²SCAN and LAK are meta-GGAs, and HSE06 is a screened hybrid. A shift is a core electron's binding energy, as XPS sees it, less its element's mean in the perfect cell. An initial-state shift has no hole, and is that of the depth of r²SCAN's 1s level, for the metals too. A shift with the hole comes from the cost in total energy of taking an electron from one atom's O 1s, In 3d, Ga 2p or Zn 2p shell and out of the cell, while the valence electrons relax, without spin, and the atoms and the other core electrons are held. That cost less the 1s level's depth is set against its mean over eight O, or two atoms of that metal, drawn at random from the perfect cell, and the difference is added to the initial-state shift. So a cell's drawn atoms of one element have the same mean shift in every method, and the methods' agreement on the metals is partly by construction. The crystals were relaxed in r²SCAN in VASP, and then run likewise. In, Ga and Zn count as bonded to O within 2.65, 2.35 and 2.5 Å, and to H within 2.45, 2.2 and 2.25, and H to O within 1.3. An initial-state shift can have the wrong sign beside a defect: in our first 450 or so defects, r²SCAN's hole added 0.4 to 1.0 eV at a hydroxyl, and took 0.3 to 1.0 eV from a metal with trapped electrons, 0.2 ± 0.1 from a hydride's metal and 0.1 ± 0.2 from an O beside a vacancy. Beside a charged defect that was alone, with no free carriers, the shifts would be roughly 0.2 eV higher for each positive charge and lower for each negative one, which can be 100% of them, and that isn't added. The few drawn atoms leave the zero of the shifts with a hole unsure by about 0.04 eV, or 8% of a shift of 0.5 eV. In five defects' cells, a cutoff of 600 eV or four k-points moved r²SCAN's shifts by at most 0.01 eV, or 2% of their mean size. Between gases, such shifts were within about 5% of those of PySCF with all electrons, though each metal had only two or three gases. No larger cell was tried, and no second code has repeated a film. Against hydroxyls' measured O 1s shifts in eight crystalline hydroxides and oxyhydroxides, r²SCAN's were 14% (0.16 eV) off on average, mostly too small, which passes our bar of 25%. LAK's and HSE06's were 12% off. In amorphous InGaZnO₄, ZnGa₂O₄ and ZnAl₂O₄, seven separations of O 1s from a metal's line, less the same in that metal's own oxide, were 92% (0.23 eV) off in r²SCAN, which misses that bar, though the sources themselves scatter by 0.1 to 0.3 eV. The shifts of metal–metal bonds in GaSe and InSe had the right sign and were 33% too small, but are too few for a test. No shift at a vacancy or a hydride was checked."], "members": [{"member": "cell 1, In 1 (4 O)", "r²SCAN": 0.05, "LAK": 0.05, "HSE06": 0.07}, {"member": "cell 1, In 8 (5 O)", "r²SCAN": -0.11, "LAK": -0.11, "HSE06": -0.13}, {"member": "cell 2, In 10 (6 O)", "r²SCAN": -0.34, "LAK": -0.34, "HSE06": -0.33}, {"member": "cell 2, In 6 (6 O)", "r²SCAN": -0.42, "LAK": -0.42, "HSE06": -0.42}, {"member": "cell 3, In 0 (6 O)", "r²SCAN": -0.23, "LAK": -0.23, "HSE06": -0.23}, {"member": "cell 3, In 1 (6 O)", "r²SCAN": -0.51, "LAK": -0.52, "HSE06": -0.51}, {"member": "cell 4, In 5 (5 O)", "r²SCAN": 0.08, "LAK": 0.09, "HSE06": 0.09}, {"member": "cell 4, In 8 (5 O)", "r²SCAN": -0.2, "LAK": -0.21, "HSE06": -0.21}, {"member": "cell 5, In 0 (6 O)", "r²SCAN": 0.07, "LAK": 0.08, "HSE06": 0.07}, {"member": "cell 5, In 11 (5 O)", "r²SCAN": -0.25, "LAK": -0.25, "HSE06": -0.25}, {"member": "cell 6, In 4 (5 O)", "r²SCAN": 0.01, "LAK": 0.01, "HSE06": 0.0}, {"member": "cell 6, In 9 (5 O)", "r²SCAN": 0.51, "LAK": 0.51, "HSE06": 0.52}, {"member": "cell 7, In 4 (5 O)", "r²SCAN": 0.14, "LAK": 0.15, "HSE06": 0.17}, {"member": "cell 7, In 9 (5 O)", "r²SCAN": -0.44, "LAK": -0.45, "HSE06": -0.46}, {"member": "cell 8, In 5 (6 O)", "r²SCAN": 0.18, "LAK": 0.21, "HSE06": 0.17}, {"member": "cell 8, In 7 (5 O)", "r²SCAN": 0.17, "LAK": 0.14, "HSE06": 0.18}], "agreement": {"margin": 0.05, "all methods": {"on_each_member's_sign": {"agree": 14, "disagree": 0, "too_close_to_tell": 2}, "on_each_pair's_order": {"agree": 107, "disagree": 0, "too_close_to_tell": 13}}, "LAK against r²SCAN": {"on_each_member's_sign": {"agree": 14, "disagree": 0, "too_close_to_tell": 2}, "on_each_pair's_order": {"agree": 108, "disagree": 0, "too_close_to_tell": 12}, "mean_difference": 0.0, "mean_absolute_difference_as_percent_of_the_mean_size": 3.2, "mean_absolute_difference_in_changes_between_members_as_percent_of_their_mean_size": 4.0}, "HSE06 against r²SCAN": {"on_each_member's_sign": {"agree": 14, "disagree": 0, "too_close_to_tell": 2}, "on_each_pair's_order": {"agree": 108, "disagree": 0, "too_close_to_tell": 12}, "mean_difference": 0.00125, "mean_absolute_difference_as_percent_of_the_mean_size": 4.3, "mean_absolute_difference_in_changes_between_members_as_percent_of_their_mean_size": 4.8}}}, {"quantity": "the O 1s shift of an atom drawn at random, with the hole, in eV", "methods_and_checks": ["Plane-wave PAW DFT in VASP 6.6.1, with the potentials In_d, Ga_d_GW, Zn, O and H, at 450 eV, in a periodic amorphous cell of about 72 metal atoms, made self-consistent at the one k-point (¼, ¼, ¼). Each run begins with a rough one in PBEsol, which in a charged cell gives a BRMIX warning, as it starts from neutral atoms. Every run is a single point at a structure that r²SCAN relaxed in our DFT code, in a cell that a learned potential had quenched. r²SCAN and LAK are meta-GGAs, and HSE06 is a screened hybrid. A shift is a core electron's binding energy, as XPS sees it, less its element's mean in the perfect cell. An initial-state shift has no hole, and is that of the depth of r²SCAN's 1s level, for the metals too. A shift with the hole comes from the cost in total energy of taking an electron from one atom's O 1s, In 3d, Ga 2p or Zn 2p shell and out of the cell, while the valence electrons relax, without spin, and the atoms and the other core electrons are held. That cost less the 1s level's depth is set against its mean over eight O, or two atoms of that metal, drawn at random from the perfect cell, and the difference is added to the initial-state shift. So a cell's drawn atoms of one element have the same mean shift in every method, and the methods' agreement on the metals is partly by construction. The crystals were relaxed in r²SCAN in VASP, and then run likewise. In, Ga and Zn count as bonded to O within 2.65, 2.35 and 2.5 Å, and to H within 2.45, 2.2 and 2.25, and H to O within 1.3. An initial-state shift can have the wrong sign beside a defect: in our first 450 or so defects, r²SCAN's hole added 0.4 to 1.0 eV at a hydroxyl, and took 0.3 to 1.0 eV from a metal with trapped electrons, 0.2 ± 0.1 from a hydride's metal and 0.1 ± 0.2 from an O beside a vacancy. Beside a charged defect that was alone, with no free carriers, the shifts would be roughly 0.2 eV higher for each positive charge and lower for each negative one, which can be 100% of them, and that isn't added. The few drawn atoms leave the zero of the shifts with a hole unsure by about 0.04 eV, or 8% of a shift of 0.5 eV. In five defects' cells, a cutoff of 600 eV or four k-points moved r²SCAN's shifts by at most 0.01 eV, or 2% of their mean size. Between gases, such shifts were within about 5% of those of PySCF with all electrons, though each metal had only two or three gases. No larger cell was tried, and no second code has repeated a film. Against hydroxyls' measured O 1s shifts in eight crystalline hydroxides and oxyhydroxides, r²SCAN's were 14% (0.16 eV) off on average, mostly too small, which passes our bar of 25%. LAK's and HSE06's were 12% off. In amorphous InGaZnO₄, ZnGa₂O₄ and ZnAl₂O₄, seven separations of O 1s from a metal's line, less the same in that metal's own oxide, were 92% (0.23 eV) off in r²SCAN, which misses that bar, though the sources themselves scatter by 0.1 to 0.3 eV. The shifts of metal–metal bonds in GaSe and InSe had the right sign and were 33% too small, but are too few for a test. No shift at a vacancy or a hydride was checked."], "members": [{"member": "cell 1, O 102 (Ga3)", "r²SCAN": -0.08, "LAK": -0.08, "HSE06": -0.08}, {"member": "cell 1, O 118 (Ga2Zn)", "r²SCAN": -0.18, "LAK": -0.18, "HSE06": -0.2}, {"member": "cell 1, O 122 (GaZn3)", "r²SCAN": 0.05, "LAK": -0.02, "HSE06": 0.03}, {"member": "cell 1, O 163 (Ga2Zn)", "r²SCAN": 0.11, "LAK": 0.12, "HSE06": 0.11}, {"member": "cell 1, O 166 (In2Ga)", "r²SCAN": -0.76, "LAK": -0.75, "HSE06": -0.77}, {"member": "cell 1, O 82 (Ga2Zn)", "r²SCAN": 0.43, "LAK": 0.45, "HSE06": 0.46}, {"member": "cell 1, O 96 (In3Ga)", "r²SCAN": -0.03, "LAK": -0.01, "HSE06": -0.02}, {"member": "cell 1, O 97 (InGaZn)", "r²SCAN": -0.11, "LAK": -0.1, "HSE06": -0.1}, {"member": "cell 2, O 108 (Ga2Zn)", "r²SCAN": -0.02, "LAK": -0.01, "HSE06": -0.02}, {"member": "cell 2, O 119 (Ga3)", "r²SCAN": 0.56, "LAK": 0.57, "HSE06": 0.57}, {"member": "cell 2, O 121 (InGaZn)", "r²SCAN": -0.82, "LAK": -0.85, "HSE06": -0.85}, {"member": "cell 2, O 129 (In2GaZn)", "r²SCAN": -0.24, "LAK": -0.25, "HSE06": -0.24}, {"member": "cell 2, O 153 (In2Zn2)", "r²SCAN": -0.41, "LAK": -0.44, "HSE06": -0.42}, {"member": "cell 2, O 164 (In2GaZn)", "r²SCAN": 0.21, "LAK": 0.2, "HSE06": 0.22}, {"member": "cell 2, O 76 (Ga2Zn)", "r²SCAN": 0.58, "LAK": 0.6, "HSE06": 0.59}, {"member": "cell 2, O 77 (Ga3)", "r²SCAN": 0.42, "LAK": 0.46, "HSE06": 0.45}, {"member": "cell 3, O 109 (Ga2Zn)", "r²SCAN": 0.07, "LAK": 0.06, "HSE06": 0.07}, {"member": "cell 3, O 110 (In2Ga)", "r²SCAN": -0.13, "LAK": -0.13, "HSE06": -0.11}, {"member": "cell 3, O 112 (InGaZn2)", "r²SCAN": 0.06, "LAK": 0.04, "HSE06": 0.05}, {"member": "cell 3, O 126 (InZn3)", "r²SCAN": -0.44, "LAK": -0.47, "HSE06": -0.46}, {"member": "cell 3, O 136 (Ga2Zn2)", "r²SCAN": 0.15, "LAK": 0.16, "HSE06": 0.15}, {"member": "cell 3, O 138 (Ga2)", "r²SCAN": -0.36, "LAK": -0.34, "HSE06": -0.36}, {"member": "cell 3, O 161 (InGa2)", "r²SCAN": -0.29, "LAK": -0.28, "HSE06": -0.29}, {"member": "cell 3, O 81 (InGa2)", "r²SCAN": 0.08, "LAK": 0.1, "HSE06": 0.09}, {"member": "cell 4, O 103 (Ga2Zn)", "r²SCAN": 0.75, "LAK": 0.76, "HSE06": 0.76}, {"member": "cell 4, O 108 (Ga3)", "r²SCAN": 0.1, "LAK": 0.12, "HSE06": 0.1}, {"member": "cell 4, O 109 (GaZn2)", "r²SCAN": -0.83, "LAK": -0.88, "HSE06": -0.88}, {"member": "cell 4, O 120 (In2Ga)", "r²SCAN": -0.67, "LAK": -0.65, "HSE06": -0.67}, {"member": "cell 4, O 133 (Ga3)", "r²SCAN": 0.94, "LAK": 0.95, "HSE06": 0.97}, {"member": "cell 4, O 134 (InGaZn)", "r²SCAN": -0.23, "LAK": -0.23, "HSE06": -0.24}, {"member": "cell 4, O 157 (Ga3)", "r²SCAN": 0.76, "LAK": 0.76, "HSE06": 0.79}, {"member": "cell 4, O 78 (Ga2Zn)", "r²SCAN": 0.15, "LAK": 0.15, "HSE06": 0.15}, {"member": "cell 5, O 102 (Ga2Zn)", "r²SCAN": 0.34, "LAK": 0.36, "HSE06": 0.36}, {"member": "cell 5, O 116 (GaZn2)", "r²SCAN": -0.35, "LAK": -0.33, "HSE06": -0.36}, {"member": "cell 5, O 144 (InGaZn)", "r²SCAN": -0.29, "LAK": -0.27, "HSE06": -0.28}, {"member": "cell 5, O 152 (InZn3)", "r²SCAN": -0.31, "LAK": -0.35, "HSE06": -0.32}, {"member": "cell 5, O 157 (GaZn3)", "r²SCAN": -0.5, "LAK": -0.54, "HSE06": -0.54}, {"member": "cell 5, O 162 (Ga2Zn)", "r²SCAN": -0.38, "LAK": -0.38, "HSE06": -0.39}, {"member": "cell 5, O 91 (Ga3Zn)", "r²SCAN": 0.67, "LAK": 0.69, "HSE06": 0.71}, {"member": "cell 5, O 95 (Ga2Zn)", "r²SCAN": -0.13, "LAK": -0.11, "HSE06": -0.13}, {"member": "cell 6, O 122 (Ga2Zn2)", "r²SCAN": 0.42, "LAK": 0.41, "HSE06": 0.42}, {"member": "cell 6, O 124 (Ga2Zn)", "r²SCAN": 0.0, "LAK": 0.01, "HSE06": -0.01}, {"member": "cell 6, O 126 (Ga3)", "r²SCAN": 0.34, "LAK": 0.36, "HSE06": 0.34}, {"member": "cell 6, O 146 (InGaZn)", "r²SCAN": -0.44, "LAK": -0.44, "HSE06": -0.46}, {"member": "cell 6, O 151 (InGa2)", "r²SCAN": 0.16, "LAK": 0.18, "HSE06": 0.19}, {"member": "cell 6, O 158 (Ga2Zn)", "r²SCAN": 0.15, "LAK": 0.17, "HSE06": 0.14}, {"member": "cell 6, O 81 (GaZn2)", "r²SCAN": 0.26, "LAK": 0.25, "HSE06": 0.26}, {"member": "cell 6, O 91 (In3Zn)", "r²SCAN": -0.19, "LAK": -0.22, "HSE06": -0.19}, {"member": "cell 7, O 100 (InGa2)", "r²SCAN": 0.13, "LAK": 0.13, "HSE06": 0.14}, {"member": "cell 7, O 102 (Zn4)", "r²SCAN": -0.43, "LAK": -0.5, "HSE06": -0.5}, {"member": "cell 7, O 107 (InGa2)", "r²SCAN": 0.35, "LAK": 0.36, "HSE06": 0.38}, {"member": "cell 7, O 119 (InGa2Zn)", "r²SCAN": 0.22, "LAK": 0.21, "HSE06": 0.23}, {"member": "cell 7, O 152 (Ga3Zn)", "r²SCAN": -0.12, "LAK": -0.14, "HSE06": -0.13}, {"member": "cell 7, O 164 (InGa2)", "r²SCAN": 0.29, "LAK": 0.33, "HSE06": 0.3}, {"member": "cell 7, O 72 (Ga2Zn)", "r²SCAN": 0.58, "LAK": 0.6, "HSE06": 0.6}, {"member": "cell 7, O 98 (InGa2)", "r²SCAN": 0.1, "LAK": 0.14, "HSE06": 0.11}, {"member": "cell 8, O 108 (GaZn3)", "r²SCAN": -0.21, "LAK": -0.24, "HSE06": -0.24}, {"member": "cell 8, O 119 (GaZn2)", "r²SCAN": -0.26, "LAK": -0.27, "HSE06": -0.29}, {"member": "cell 8, O 134 (Ga2Zn)", "r²SCAN": 0.17, "LAK": 0.18, "HSE06": 0.17}, {"member": "cell 8, O 151 (Ga2Zn)", "r²SCAN": 0.34, "LAK": 0.36, "HSE06": 0.35}, {"member": "cell 8, O 153 (InGaZn2)", "r²SCAN": 0.15, "LAK": 0.15, "HSE06": 0.16}, {"member": "cell 8, O 154 (In2Ga)", "r²SCAN": -0.46, "LAK": -0.45, "HSE06": -0.44}, {"member": "cell 8, O 158 (Ga2Zn)", "r²SCAN": 0.18, "LAK": 0.2, "HSE06": 0.2}, {"member": "cell 8, O 99 (InZn3)", "r²SCAN": -0.42, "LAK": -0.45, "HSE06": -0.44}], "agreement": {"margin": 0.05, "all methods": {"on_each_member's_sign": {"agree": 59, "disagree": 0, "too_close_to_tell": 5}, "on_each_pair's_order": {"agree": 1826, "disagree": 0, "too_close_to_tell": 190}}, "LAK against r²SCAN": {"on_each_member's_sign": {"agree": 59, "disagree": 0, "too_close_to_tell": 5}, "on_each_pair's_order": {"agree": 1830, "disagree": 0, "too_close_to_tell": 186}, "mean_difference": 0.000781, "mean_absolute_difference_as_percent_of_the_mean_size": 5.7, "mean_absolute_difference_in_changes_between_members_as_percent_of_their_mean_size": 5.7}, "HSE06 against r²SCAN": {"on_each_member's_sign": {"agree": 59, "disagree": 0, "too_close_to_tell": 5}, "on_each_pair's_order": {"agree": 1850, "disagree": 0, "too_close_to_tell": 166}, "mean_difference": 0.000156, "mean_absolute_difference_as_percent_of_the_mean_size": 4.5, "mean_absolute_difference_in_changes_between_members_as_percent_of_their_mean_size": 4.8}}}, {"quantity": "the Zn 2p shift of an atom drawn at random, with the hole, in eV", "methods_and_checks": ["Plane-wave PAW DFT in VASP 6.6.1, with the potentials In_d, Ga_d_GW, Zn, O and H, at 450 eV, in a periodic amorphous cell of about 72 metal atoms, made self-consistent at the one k-point (¼, ¼, ¼). Each run begins with a rough one in PBEsol, which in a charged cell gives a BRMIX warning, as it starts from neutral atoms. Every run is a single point at a structure that r²SCAN relaxed in our DFT code, in a cell that a learned potential had quenched. r²SCAN and LAK are meta-GGAs, and HSE06 is a screened hybrid. A shift is a core electron's binding energy, as XPS sees it, less its element's mean in the perfect cell. An initial-state shift has no hole, and is that of the depth of r²SCAN's 1s level, for the metals too. A shift with the hole comes from the cost in total energy of taking an electron from one atom's O 1s, In 3d, Ga 2p or Zn 2p shell and out of the cell, while the valence electrons relax, without spin, and the atoms and the other core electrons are held. That cost less the 1s level's depth is set against its mean over eight O, or two atoms of that metal, drawn at random from the perfect cell, and the difference is added to the initial-state shift. So a cell's drawn atoms of one element have the same mean shift in every method, and the methods' agreement on the metals is partly by construction. The crystals were relaxed in r²SCAN in VASP, and then run likewise. In, Ga and Zn count as bonded to O within 2.65, 2.35 and 2.5 Å, and to H within 2.45, 2.2 and 2.25, and H to O within 1.3. An initial-state shift can have the wrong sign beside a defect: in our first 450 or so defects, r²SCAN's hole added 0.4 to 1.0 eV at a hydroxyl, and took 0.3 to 1.0 eV from a metal with trapped electrons, 0.2 ± 0.1 from a hydride's metal and 0.1 ± 0.2 from an O beside a vacancy. Beside a charged defect that was alone, with no free carriers, the shifts would be roughly 0.2 eV higher for each positive charge and lower for each negative one, which can be 100% of them, and that isn't added. The few drawn atoms leave the zero of the shifts with a hole unsure by about 0.04 eV, or 8% of a shift of 0.5 eV. In five defects' cells, a cutoff of 600 eV or four k-points moved r²SCAN's shifts by at most 0.01 eV, or 2% of their mean size. Between gases, such shifts were within about 5% of those of PySCF with all electrons, though each metal had only two or three gases. No larger cell was tried, and no second code has repeated a film. Against hydroxyls' measured O 1s shifts in eight crystalline hydroxides and oxyhydroxides, r²SCAN's were 14% (0.16 eV) off on average, mostly too small, which passes our bar of 25%. LAK's and HSE06's were 12% off. In amorphous InGaZnO₄, ZnGa₂O₄ and ZnAl₂O₄, seven separations of O 1s from a metal's line, less the same in that metal's own oxide, were 92% (0.23 eV) off in r²SCAN, which misses that bar, though the sources themselves scatter by 0.1 to 0.3 eV. The shifts of metal–metal bonds in GaSe and InSe had the right sign and were 33% too small, but are too few for a test. No shift at a vacancy or a hydride was checked."], "members": [{"member": "cell 1, Zn 60 (5 O)", "r²SCAN": 0.01, "LAK": 0.04, "HSE06": 0.01}, {"member": "cell 1, Zn 61 (4 O)", "r²SCAN": -0.24, "LAK": -0.27, "HSE06": -0.24}, {"member": "cell 2, Zn 56 (5 O)", "r²SCAN": 0.12, "LAK": 0.11, "HSE06": 0.14}, {"member": "cell 2, Zn 58 (6 O)", "r²SCAN": -0.44, "LAK": -0.43, "HSE06": -0.47}, {"member": "cell 3, Zn 50 (4 O)", "r²SCAN": -0.2, "LAK": -0.18, "HSE06": -0.22}, {"member": "cell 3, Zn 52 (4 O)", "r²SCAN": -0.05, "LAK": -0.07, "HSE06": -0.03}, {"member": "cell 4, Zn 50 (5 O)", "r²SCAN": -0.2, "LAK": -0.19, "HSE06": -0.2}, {"member": "cell 4, Zn 66 (5 O)", "r²SCAN": -0.22, "LAK": -0.22, "HSE06": -0.21}, {"member": "cell 5, Zn 64 (5 O)", "r²SCAN": 0.35, "LAK": 0.36, "HSE06": 0.36}, {"member": "cell 5, Zn 69 (5 O)", "r²SCAN": -0.07, "LAK": -0.08, "HSE06": -0.08}, {"member": "cell 6, Zn 54 (4 O)", "r²SCAN": 0.2, "LAK": 0.2, "HSE06": 0.21}, {"member": "cell 6, Zn 61 (4 O)", "r²SCAN": 0.03, "LAK": 0.03, "HSE06": 0.03}, {"member": "cell 7, Zn 64 (4 O)", "r²SCAN": -0.26, "LAK": -0.27, "HSE06": -0.26}, {"member": "cell 7, Zn 70 (4 O)", "r²SCAN": -0.01, "LAK": 0.0, "HSE06": -0.01}, {"member": "cell 8, Zn 48 (4 O)", "r²SCAN": 0.1, "LAK": 0.08, "HSE06": 0.08}, {"member": "cell 8, Zn 50 (4 O)", "r²SCAN": 0.3, "LAK": 0.32, "HSE06": 0.32}], "agreement": {"margin": 0.05, "all methods": {"on_each_member's_sign": {"agree": 12, "disagree": 0, "too_close_to_tell": 4}, "on_each_pair's_order": {"agree": 101, "disagree": 0, "too_close_to_tell": 19}}, "LAK against r²SCAN": {"on_each_member's_sign": {"agree": 12, "disagree": 0, "too_close_to_tell": 4}, "on_each_pair's_order": {"agree": 103, "disagree": 0, "too_close_to_tell": 17}, "mean_difference": 0.000625, "mean_absolute_difference_as_percent_of_the_mean_size": 7.5, "mean_absolute_difference_in_changes_between_members_as_percent_of_their_mean_size": 7.6}, "HSE06 against r²SCAN": {"on_each_member's_sign": {"agree": 12, "disagree": 0, "too_close_to_tell": 4}, "on_each_pair's_order": {"agree": 102, "disagree": 0, "too_close_to_tell": 18}, "mean_difference": 0.000625, "mean_absolute_difference_as_percent_of_the_mean_size": 6.1, "mean_absolute_difference_in_changes_between_members_as_percent_of_their_mean_size": 6.6}}}]}